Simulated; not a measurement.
{"property": "capture of carriers at a defect's level", "host": "β-Ga₂O₃", "formula": "Ga2O3", "space_group": "C2/m", "defect": "Ge on a site of Ga next to S on a site of O", "symbol": "Ge_Ga–S_O", "level": "(+3/+2)", "lies_on": "site 1 of O's 3 kinds (3 Ga at a mean 1.91 Å in the crystal) and site 2 of Ga's 2 kinds (6 O at a mean 2.00 Å in the crystal)", "series": ["Capture at the levels of Ge_Ga–S_O in β-Ga₂O₃", "Capture at the (+3/+2) level of Ge_Ga in β-Ga₂O₃, alone and with a neighbouring defect", "Capture at the (+3/+2) level of S_O in β-Ga₂O₃, alone and with a neighbouring defect"], "method": "Every value is calculated by DFT, and not measured, in our plane-wave PAW DFT code. Each is under its method's name: the screened hybrid HSE06; DD-r²SCAN, which is r²SCAN with a share of 1/ε∞ = 0.265 of unscreened exact exchange; the middle-range hybrid HISS; or plain r²SCAN, whose gap is too narrow. The cell has 170 sites, on r²SCAN's lattice, with one mean-value k-point and smooth cutoffs centred on 510 eV (HSE06 and HISS) and 540 eV (DD-r²SCAN and r²SCAN). Each charge's start came from a search of many sites, shapes and spins in r²SCAN and HSE06, on an earlier build. HSE06 relaxed those starts. To find two states that a downhill path joins, one charge's structure is then given the other charge and relaxed. Each method relaxed both states at those spins, and followed each along the line through the minima, with closed shells kept unpolarised. Lower electronic states were searched for at both minima's structures, and not at the other points. The points take a looser SCF tolerance than the default, which moved a test's energy by under 0.2 meV. Where the carrier leaves its orbital on the defect, the difference of the two curves is extended as a straight line. Levels have Kumagai and Oba's correction (Phys. Rev. B 89, 195205), and count from that method's own band edges. The ions beyond the cell are added, as a second vibration that a point charge displaces, to the relaxation energies, Huang–Rhys factors, light, barriers and cross-sections. Cross-sections follow Alkauskas, Yan and Van de Walle (Phys. Rev. B 90, 075202), on each method's anharmonic curves. All take HSE06's electron–phonon coupling with the bands within 26 meV of the edge, uncorrected for the cell's charge, and a point charge's Sommerfeld factor at HSE06's harmonic mean mass. That analysis is by our own code. There is no spin–orbit coupling, dispersion term, vibrational entropy or narrowing of the gap by vibrations.", "lab_check": {"result": "This kind missed most of the marks that were set before it was compared with measurements. Only its levels passed. The figures are HSE06's, mostly for Si, Ge and GaN, and no gate oxide or silicon nitride was checked.", "levels": "Passed in HSE06 and DD-r²SCAN, and missed in the other two. 55 of 57 were found, and missed by 0.13 eV on average (10% of the gap), and by up to 0.67. DD-r²SCAN's missed by 0.13, HISS's by 0.18 and r²SCAN's by 0.28. Differences within a host missed by 0.14 eV, which is 90% of their mean size, though those over 0.2 eV had the right sign in 93% of pairs. The only three in oxides (Ga₂O₃ and ZnO) were all about 0.4 eV too shallow (34 to 71% of their depth). HSE06's gaps of GaN and AlN are 8% too narrow, and the other hybrids' 5 to 16% too wide. Oxides' gaps may be further off.", "relaxation_energies": "Missed. 20 were too large by 0.17 eV on average (53% of the measured mean), as an offset and not a factor, and the other hybrids' were larger still. In GaN about 0.07 eV of that comes from how the measured ones are defined. Changes within a host were good to 28%, and those over 0.1 eV had the right sign in 96% of pairs. Ten phonon energies were 37% too low, largely as they leave out the ions beyond the cell.", "light": "Missed. All 16 energies were too low, by 0.45 eV on average (17%; DD-r²SCAN's missed by 12% and HISS's by 11%) and by up to 1.3 in ZnO, though changes over 0.2 eV within a host all had the right sign. Ten widths in GaN were within 11% on average, but their order was unreliable.", "cross_sections": "Missed badly. 30 of 44 got a value. The 16 that release under three times their relaxation energy were off by a median factor of 10, and by up to 10⁵. The other 14 were off by a median factor of about 6,000, and by up to 10¹⁰ or more, nearly all too low, as were all 7 at attractive centres.", "barriers": "Missed. The cross-sections' own had a value for only 11, which missed by 0.02 eV on average, or as much as their size. Of the 16 classical barriers on the curves, 8 were under 0.1 eV, and the rest were 0.12 to 2.3 eV. So a high barrier or a small cross-section here doesn't show that the real capture is slow."}, "known_error": "A random sample, of 69 levels of 25 defects, was repeated in HSE06 in a cell about twice as large, at one k-point. In gaps over 2 eV the levels moved by 0.3% of the gap on average, the relaxation energies by 1.5% of their mean and the barriers by 5% of theirs. In narrower gaps those were 1.3%, 7% and 27%, the last mostly in a few cases. Cross-sections typically moved under twofold, but at worst by over 10⁵ (in Ge). By the later, fuller set of those repeats, about one in nine distances between the minima, and one in seven Huang–Rhys factors, moved by 10% or more. Searching 26 crossings in all coordinates changed their barriers by about 20% of their mean, and lowered 5 by over 0.1 eV. In a small cell, VASP's HSE06 repeated 172 sums of the two relaxation energies to 0.3% of their mean in the wider gaps, and to 0.5% in the narrower. In one more it ended in another electronic state, and was 55% higher. A barrier that rests on an extended curve is rough. Searching 61 defects again, with three times the random moves, found a lower state at 7 of their 183 stable charges (4%).", "definitions": "Q is the mass-weighted distance along the straight line from the higher charge's minimum (x = 0) to the lower's (x = 1). A charge's relaxation energy is its energy at the other's structure above its own minimum. Its phonon energy is from the cell's curvature along Q about that minimum, and its Huang–Rhys factor counts the phonons in its relaxation. A barrier on the curves is the least classical energy at which the two states meet, with the carrier at its band's edge. Tunnelling or a crossing off the line can make a real activation energy far lower, and a repulsive centre's field adds to it. Marcus's is (released − λ)²/4λ, for the mean relaxation energy λ, where the two are within twofold. A capture is inverted if it releases more than the final charge's relaxation energy. Light's energies are vertical ones, between the level and that band's edge. They're given where they lie in the gap and both charges keep the carrier on the defect, and don't show that it glows. A width is at half height, for a Gaussian. It takes one vibration along the line for all those in the cell, and so is narrower than they would give wherever soft and stiff ones both take part. A cross-section is for direct capture by many phonons alone, into one final structure, and is the coefficient over √(3kT/m), with the density-of-states mass. It leaves out capture through excited or hydrogen-like states, other vibrations, Auger capture and light, so a real one can be far larger. The carrier is taken to be in its band, though many oxides trap holes by themselves. A host's atom between the sites, with an empty site beside it, has sometimes just swung aside by about 1 Å, with its bonds whole. A small v is a vacancy.", "notes_with_values_in_HSE06_unless_they_name_another_method": ["In this host HSE06 traps a hole with no defect, about 0.24 eV from its band's edge. So a defect binds one only by as much as its level is deeper than that.", "Some of these results are doubtful; see the notes after them."], "band_gap_eV": {"HSE06": 4.21, "DD-r²SCAN": 5.54, "HISS": 5.39, "r²SCAN": 3.02}, "level_above_valence_band_eV": {"HSE06": 1.71, "DD-r²SCAN": 2.31, "HISS": 2.41, "r²SCAN": 0.56}, "distance_between_the_minima_u½Å": {"HSE06": 4.32, "DD-r²SCAN": 5.8, "HISS": 5.99, "r²SCAN": 4.82}, "longest_move_of_an_atom_Å": {"HSE06": 0.7, "DD-r²SCAN": 0.82, "HISS": 0.84, "r²SCAN": 0.74}, "part_of_each_relaxation_energy_from_ions_beyond_the_cell_eV": 0.3, "states": [{"charge": 3, "net_spin_μB": 0, "structure_in_HSE06": "One S lies 0.66 Å from a 3-fold site of O, with 1 O at 1.65 Å, 2 Ga at 2.28 to 2.68 Å and 1 Ge at 2.34 Å. One Ge lies on a 6-fold site of Ga, with 5 O at 1.85 to 1.99 Å and 1 S at 2.34 Å. Those two atoms are 2.34 Å apart. Of the host's other atoms, these have drawn apart: Ga–O from 1.94 to 2.94 Å.", "relaxation_energy_eV": {"HSE06": 2.7, "DD-r²SCAN": 3.18, "HISS": 3.57, "r²SCAN": 1.7}, "phonon_energy_meV": {"HSE06": 64, "DD-r²SCAN": 70, "HISS": 73, "r²SCAN": 64}, "Huang_Rhys_factor": {"HSE06": 42.0, "DD-r²SCAN": 45.0, "HISS": 49.0, "r²SCAN": 26.0}}, {"charge": 2, "net_spin_μB": 1, "structure_in_HSE06": "One S lies 0.49 Å from a 3-fold site of O, with 2 Ga at 2.25 to 2.48 Å, 1 Ge at 2.30 Å and 4 O at 2.50 to 2.89 Å. One Ge lies on a 6-fold site of Ga, with 5 O at 1.86 to 2.00 Å and 1 S at 2.30 Å. Those two atoms are 2.30 Å apart.", "relaxation_is_a_rough_one_from_an_extended_curve_in": "HSE06, DD-r²SCAN, HISS and r²SCAN", "relaxation_energy_eV": {"HSE06": 2.51, "DD-r²SCAN": 2.8, "HISS": 2.85, "r²SCAN": 2.49}, "phonon_energy_meV": {"HSE06": 33, "DD-r²SCAN": 34, "HISS": 35, "r²SCAN": 31}, "Huang_Rhys_factor": {"HSE06": 71.0, "DD-r²SCAN": 77.0, "HISS": 76.0, "r²SCAN": 74.0}}], "electron_capture": {"reaction": "Ge_Ga–S_O(+3) + e⁻ → Ge_Ga–S_O(+2)", "centre": "attractive", "energy_released_eV": {"HSE06": 2.5, "DD-r²SCAN": 3.23, "HISS": 2.98, "r²SCAN": 2.46}, "barrier_rests_on_an_extended_curve_in": "HSE06, DD-r²SCAN, HISS and r²SCAN", "barrier_on_the_curves_eV": {"HSE06": 0.0, "DD-r²SCAN": 0.04, "HISS": 0.0, "r²SCAN": 0.0}, "Marcus's_barrier_eV": {"HSE06": 0.0, "DD-r²SCAN": 0.0, "HISS": 0.0, "r²SCAN": 0.02}, "no_cross_section": "No usable electron–phonon coupling was obtained."}, "hole_capture": {"reaction": "Ge_Ga–S_O(+2) + h⁺ → Ge_Ga–S_O(+3)", "centre": "repulsive", "energy_released_eV": {"HSE06": 1.71, "DD-r²SCAN": 2.31, "HISS": 2.41, "r²SCAN": 0.56}, "Marcus's_barrier_eV": {"HSE06": 0.08, "DD-r²SCAN": 0.04, "HISS": 0.05, "r²SCAN": 0.28}, "no_cross_section": "No usable electron–phonon coupling was obtained."}, "agreement_between_methods": {"the_level_lies": {"in the gap's lower half": "HSE06, DD-r²SCAN, HISS and r²SCAN"}, "the_lower_barrier_on_the_curves_is": {"the electron's": "HSE06, DD-r²SCAN, HISS and r²SCAN"}, "the_electron's_capture_is": {"not inverted": "HSE06 and r²SCAN", "inverted": "DD-r²SCAN and HISS"}, "the_hole's_capture_is": {"not inverted": "HSE06, DD-r²SCAN, HISS and r²SCAN"}, "range_of_λ_among_the_hybrids_as_percent_of_its_mean": 21}, "atoms_in_HSE06": {"orbital_that_takes_the_carrier": "By Löwdin's projections at x = 0.5 and one k-point, which can make like atoms differ, it has 45% on S1 (mostly p) and 30% on O1 (mostly p), and 2% on the half of the atoms that is furthest from the defect.", "bonds_and_near_distances_that_change_most_Å_from_+3_to_+2": ["S1–O1 1.649 → 2.499", "Ga5–O1 2.945 → 2.098", "Ga4–O1 2.282 → 2.012", "Ga2–S1 2.682 → 2.480", "Ga5–O8 1.902 → 2.026", "O7–Ga6 2.207 → 2.107"], "columns": "atom | place at x = 0, in Å from the defect's middle | move to x = 1, in Å | moments at x = 0 and 1, in μB | Bader charges likewise", "nearest_atoms": ["S1 | 0.45 -0.71 -0.81 | -0.11 -0.12 0.09 | 0.00 0.47 | 0.07 -0.64", "Ge1 | -0.45 0.71 0.81 | 0.01 -0.01 -0.01 | 0.00 0.01 | 2.46 2.46", "O1 | 1.82 0.07 -1.28 | 0.43 0.39 -0.39 | 0.00 0.30 | -1.25 -1.17", "O2 | -0.62 2.02 2.10 | 0.00 0.00 -0.01 | 0.00 0.00 | -1.34 -1.34", "O3 | -2.24 0.57 0.32 | -0.01 0.00 0.02 | 0.00 0.01 | -1.33 -1.33", "O4 | -0.13 2.10 -0.42 | -0.01 -0.01 -0.01 | 0.00 0.00 | -1.32 -1.33", "O5 | 1.42 0.61 1.43 | 0.02 0.02 -0.07 | 0.00 0.01 | -1.33 -1.33", "O6 | -0.60 -0.88 1.98 | 0.01 0.01 0.03 | 0.00 0.02 | -1.32 -1.32", "Ga1 | -0.72 -0.94 -2.75 | 0.02 -0.01 0.04 | 0.00 0.01 | 1.89 1.88", "Ga2 | -0.40 -2.66 0.83 | -0.01 0.01 -0.04 | 0.00 0.04 | 2.00 1.98", "Ga3 | 2.88 0.52 0.29 | -0.03 0.04 -0.19 | 0.00 0.01 | 1.98 1.98", "Ga4 | 2.72 -1.12 -3.02 | 0.00 0.10 0.07 | 0.00 0.00 | 2.05 2.06", "O7 | 0.83 2.00 -3.52 | -0.04 0.03 -0.04 | 0.00 0.00 | -1.33 -1.34", "Ga5 | 2.72 2.22 -3.09 | -0.06 -0.13 0.15 | 0.00 0.01 | 2.02 2.05", "Ga6 | 0.94 3.61 -5.03 | 0.01 -0.03 0.04 | 0.00 0.00 | 2.05 2.05", "O8 | 2.84 3.62 -4.37 | -0.01 -0.05 0.07 | 0.00 0.00 | -1.35 -1.34"]}, "curves_in_HSE06": {"columns": "x | Q in u½Å | the cell's energy in eV above its own minimum, of Ge_Ga–S_O(+3) | of Ge_Ga–S_O(+2). Brackets mark a point that the curve leaves out, as one charge's electrons are changing their state there or before it, and a dash one that wasn't obtained.", "points": ["-0.41 | -1.77 | 2.666 | –", "-0.33 | -1.41 | 1.453 | –", "-0.23 | -1.01 | 0.637 | (2.861)", "-0.15 | -0.67 | 0.246 | (2.451)", "0.00 | 0.00 | 0.000 | (2.025)", "0.17 | 0.72 | 0.185 | 1.485", "0.33 | 1.44 | 0.599 | 0.941", "0.50 | 2.16 | 1.104 | 0.517", "0.67 | 2.88 | 1.612 | 0.227", "0.83 | 3.60 | 2.060 | 0.058", "1.00 | 4.32 | 2.405 | 0.000", "1.26 | 5.46 | (2.826) | 0.191", "1.44 | 6.24 | (3.323) | 0.693", "1.58 | 6.85 | (4.085) | 1.488", "1.71 | 7.38 | – | 2.688"]}, "host_crystal": {"primitive_cell_Å": ["0.0000 3.0398 0.0000", "-1.3888 0.0000 5.6410", "6.1283 -1.5199 0.0022"], "supercell_matrix": [[-2, -2, -1], [-4, 1, 0], [1, -1, -2]], "nearest_image_Å": 12.6, "means_over_directions_in_r²SCAN": {"optical_permittivity": 3.78, "static_permittivity": 11.0, "mean_longitudinal_optical_phonon_meV": 80}, "masses_of_one_band_and_valley_in_HSE06": {"electron": {"density_of_states": 0.27, "harmonic_mean": 0.27}, "hole": {"density_of_states": 3.7, "harmonic_mean": 3.6}}}, "notes_on_the_results": {"notes_with_values_in_HSE06_unless_they_name_another_method": ["The search for starts, in HSE06 or r²SCAN, met a state a little under its own lowest Ge_Ga–S_O(+3), at this charge or another, in which the host had rearranged further or another defect had formed. That state wasn't taken as a start.", "At the other charge's structure Ge_Ga–S_O(+3) has a lower electronic state than the one whose values are given: by 0.15 eV in HSE06 (net spin 2 μB), 0.35 eV in DD-r²SCAN (net spin 2 μB), 0.37 eV in HISS (net spin 2 μB) and 0.13 eV in r²SCAN (net spin 0 μB).", "Ge_Ga–S_O(+2) is never the lowest charge (a negative U), by at least 0.56 eV: +3 and +1 are equal at 1.15 eV from the valence band's edge, though their lowest states and its own aren't all on one kind of site.", "In the search for starts this pair at +3 and +2 lay above its separated parts at every Fermi level, so there it isn't bound, and would last only while they can't move.", "In HSE06, DD-r²SCAN, HISS and r²SCAN an atom moves by over 0.6 Å, so one straight vibration describes the change only roughly.", "In HISS an atom ended over 0.25 Å from its start, so the values are for another structure than HSE06's.", "In r²SCAN the relaxation energy of Ge_Ga–S_O(+3) is from a calculated point that the curves leave out, where the carrier has partly spread. The extended curve passes above it, at 2.59 eV, since the spreading lowers that point and the extension can overshoot."]}, "run_times": ["HSE06 relaxation and search for lower electronic states in our DFT code, 3 runs (170 atoms): 26 to 36 s each on one H100.", "HSE06 in our DFT code: both charges' relaxations, the points of both curves, and the searches for lower electronic states (170 atoms): 268 s on one H100.", "HSE06 relaxation of the perfect supercell, and band edges in the primitive cell, in our DFT code (170 atoms): 19 s on one H200.", "HSE06 electron–phonon couplings with the band edges in our DFT code (170 atoms): 77 s on one H100.", "DD-r²SCAN in our DFT code: both charges' relaxations, the points of both curves, and the searches for lower electronic states (170 atoms): 519 s on one H100.", "DD-r²SCAN relaxation of the perfect supercell, and band edges in the primitive cell, in our DFT code (170 atoms): 17 s on one H200.", "HISS in our DFT code: both charges' relaxations, the points of both curves, and the searches for lower electronic states (170 atoms): 449 s on one H100.", "HISS relaxation of the perfect supercell, and band edges in the primitive cell, in our DFT code (170 atoms): 51 s on one H200.", "r²SCAN in our DFT code: both charges' relaxations, the points of both curves, and the searches for lower electronic states (170 atoms): 1,474 s on 32 vCPUs (AMD EPYC 9755).", "r²SCAN relaxation of the perfect supercell, and band edges in the primitive cell, in our DFT code (170 atoms): 20 s on 32 vCPUs (AMD EPYC)."]}